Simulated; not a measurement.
{"formula": "Zn2Mn3O8", "space_group": "P6_3mc", "property": "magnetocrystalline anisotropy and orbital moments", "method": {"name": "r²SCAN with spin–orbit coupling, in the projected form, by second variation, without the spins' canting", "program": "dft", "known_error": "On insulators with first-row d³ or high-spin d⁵ ions in our tests, it missed the measured anisotropy by up to 0.35 meV per magnetic atom. On eight of those in the DFT code, second variation missed by up to 0.13 meV, which was half of that crystal's measured value, and gave the wrong sign for one with a tiny anisotropy. r²SCAN has no unique form for spins that can tilt. On 60 random magnets with small cells, in the DFT code but with older PAW data and coarser k-meshes, the spin–orbit part in its multicollinear form, which we trust less, differed from the projected form's by a median of 21%, and had the other sign for 6."}, "notes": ["The anisotropy field is 2K/M, the magnetic hardness is √(K/μ₀M²), and the bound on the energy product is for a coercivity as large as that field.", "The anisotropy is for 0 K, and includes the dipolar energy. We haven't tested the orbital moments against measurements.", "An element's sites are numbered as they come in the structure.", "The remaining notes are on the crystal's structure and ground state.", "In our tests on oxides, the gap in r²SCAN with a U missed measured ones by 0.5 eV on average, and was about as often too wide as too narrow.", "r²SCAN+U can choose the wrong magnetic order, or give one to a crystal that really has none."], "caution": "Some of these results are doubtful; see the notes after them.", "values": {"anisotropy_constant_MJ_per_m3": 0.23, "anisotropy_energy_meV_per_magnetic_atom": 0.063, "easy_axis": "c", "direction_is_clear_of_the_known_error": false, "anisotropy_field_T": 0.73, "magnetic_hardness_parameter": 0.68, "bound_on_the_energy_product_kJ_per_m3": 125, "spin_magnetisation_T": 0.79, "orbital_moments_μB": {"spins along c": {"Mn": -0.015, "O3": 0.003}, "spins along a": {"Mn": -0.013, "O3": 0.003}}}, "structure": {"cell": {"a": 5.756, "c": 9.234}, "sites": [["Zn", "2b", "1/3", "2/3", 0], ["Zn", "2b", "1/3", "2/3", 0.3861], ["Mn", "6c", 0.1636, 0.8364, 0.6742], ["O", "2a", 0, 0, 0.0688], ["O", "2b", "1/3", "2/3", 0.7821], ["O", "6c", 0.158, 0.842, 0.2768], ["O", "6c", 0.482, 0.518, 0.5561]], "relaxed_in": "r²SCAN+U (U = 1.7 eV on Mn)", "starting_structure": "a calculated one from the Materials Project"}, "ground_state": {"method": "r²SCAN+U", "program": "dft", "energy_above_hull_meV_per_atom": 14, "magnetic_order": "ferromagnetic"}, "notes_on_the_results": {"notes": ["Spin–orbit coupling is added to the collinear state by second variation. In r²SCAN the spin moments within atomic spheres are Mn 2.50, O3 0.08 μB. This calculation leaves out the U, so its moments and gap differ from the ground state's. Without spin–orbit coupling, and on a rough k-mesh, the gap is about 1.7 eV.", "The easy axis comes out as c. Spins at right angles to it, along a, cost 0.063 meV per magnetic atom more, so K = 0.230 MJ/m³, to within about 0.001 from the k-points and their smearing. In our tests on insulators semilocal functionals have missed by as much as this K, so which direction is easiest is in some doubt.", "In meV per magnetic atom, the energy along a less that along c is made of +0.110 from spin–orbit coupling in second variation and −0.046 from the dipolar fields between the atoms (without a sample's shape). Half the change in each element's spin–orbit energy is Zn −0.003, Mn +0.109, O +0.004. That splits what two elements cause together equally between them, and would add up to the first part if second order were exact.", "Orbital moments are means over a site's atoms, projected on orthogonalised (Löwdin) atomic orbitals, in second variation, and positive where parallel to the atom's spin.", "The dipolar part is summed over the spin density of the run without spin–orbit coupling. It leaves out each atom's field on itself, taking an atom to be all the points that lie nearest to it. With touching spheres as the atoms, it would be −0.041 meV per magnetic atom, in place of −0.046.", "In its projected form, r²SCAN sees the spin density only along the direction that is being tested, so a tilt of the spins away from that direction has no exchange field. Symmetry lets the spins cant when they lie along some of these directions. The projected form leaves out the energy of that canting, which can exceed the whole anisotropy, and reverse its sign. Second variation in the multicollinear form, which includes canting but can also give an ion a false anisotropy, above all one of spin ½, would make the whole energy along a less that along c +0.064 meV per magnetic atom, in place of +0.063.", "The finest k-mesh has 384 points, with a smearing of 0.05 eV. The directions are compared by their free energies at that smearing. The PAW data and the cutoff, of 594 eV, are the defaults of the DFT code.", "The remaining notes are on the crystal's structure and ground state.", "The crystal lies 14 meV per atom above another structure of this formula, one built by analogy with a form of Co₂Mn₃O₈, in space group Pmn2_1."]}, "run_times": {"this_property": ["r²SCAN single point (26 atoms, 48 k-points, spin-polarised): 21 s on 4 vCPUs (Intel Xeon).", "NumPy and SciPy, dipolar sum over the spin density: 21 s on 4 vCPUs (Intel Xeon).", "r²SCAN single point with force-theorem magnetic anisotropy, continued from the converged state, 2 runs (26 atoms, 48 k-points, 384-point k-mesh for the non-self-consistent bands, spin-polarised): 2.9 to 3.1 min each on 4 vCPUs (Intel Xeon).", "Together these used 27 vCPU-minutes."]}}